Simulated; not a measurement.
{"formula": "Ag8GeS6", "space_group": "Pna2_1", "property": "point defect", "of": {"defect": "interstitial S"}, "method": {"name": "r²SCAN supercell at one k-point, searched from several starting structures in PBEsol, corrected for its size, and set against HSE06's band edges", "program": "VASP 6.6.1, with our DFT code for the band edges and the permittivity, and pydefect 0.10.1 for the correction"}, "notes": ["Each charge's spin was chosen at a k-point that splits degenerate levels, and in PBEsol unless another came close there, so a higher one may be the true one. Only its likeliest places were calculated, so a lower one may have been missed. Only the nearest neighbours are listed, so longer bonds may be left out.", "The remaining notes are on the crystal's structure and ground state.", "r²SCAN puts Cu's and Ag's filled d levels too high, so such a compound's gap is typically 0.6 to 1.1 eV too narrow, and can close."], "caution": "Some of these results are doubtful; see the notes after them.", "values": {"stable_charges": null, "transition_levels": null, "formation_energy_with_fermi_level_at_valence_band_top_eV": null, "formation_energy_with_fermi_level_in_mid_gap_eV": null}, "structure": {"cell": {"a": 15.187, "b": 7.489, "c": 10.618}, "sites": [["Ag", "4a", 0.0137, 0.0175, 0], ["Ag", "4a", 0.059, 0.2337, 0.2236], ["Ag", "4a", 0.0683, 0.5725, 0.9048], ["Ag", "4a", 0.0911, 0.6064, 0.5825], ["Ag", "4a", 0.1324, 0.2698, 0.7582], ["Ag", "4a", 0.2234, 0.0057, 0.9714], ["Ag", "4a", 0.2305, 0.8765, 0.5755], ["Ag", "4a", 0.2407, 0.6353, 0.7945], ["Ge", "4a", 0.1234, 0.7317, 0.2372], ["S", "4a", 0.004, 0.7274, 0.1164], ["S", "4a", 0.1139, 0.8259, 0.7549], ["S", "4a", 0.1204, 0.2709, -0.0056], ["S", "4a", 0.1217, 0.4942, 0.3631], ["S", "4a", 0.1276, 0.9727, 0.3612], ["S", "4a", 0.2402, 0.7286, 0.1125]], "relaxed_in": "r²SCAN", "starting_structure": "a measured one from the Crystallography Open Database"}, "ground_state": {"method": "r²SCAN", "program": "our DFT code", "energy_above_hull_meV_per_atom": 0, "magnetic_order": "none"}, "notes_on_the_results": {"notes": ["Charges from +2 to −2 were calculated, in a supercell of 120 atoms whose images lie 13.0 Å apart. There, at one mean-value k-point, away from Γ, VASP relaxed 15 defect structures with PBEsol, and then, with r²SCAN, the best at each charge that the defect held. A relaxation stops, often at its first step in the second functional, once it is predicted to gain under 4 meV more in the first or 8 meV in the second, and that gain is counted. One that runs out of steps may have up to 50 meV left. The size correction (after Kumagai and Oba) uses a static permittivity taken as 13.6 to 17.6 by axis. In our DFT code's perturbation theory with r²SCAN a polar vibration is too near zero in frequency to fix the permittivity, and that vibration is taken as real and very soft.", "The band edges are HSE06's, by our DFT code, 1.5 eV apart. Aligned by the mean electrostatic potential, HSE06's valence-band top lies 0.49 eV below r²SCAN's, and its conduction-band bottom 0.10 eV above r²SCAN's, whose gap is 0.94 eV with the supercell's settings. Unless it is said below, a deep level stays put while those edges move, so its depth changes by that edge's shift.", "The defect's levels aren't settled, since at a charge of −2 the whole cell rearranged. Started from the same rearrangement, the perfect supercell gains nothing that matters in PBEsol, so the rearrangement is the defect's own, and reaches too far for this cell.", "The study goes on without counting those runs of the defect, so none of the numbers below is settled. That leaves no calculated state at a charge of −2, though one there may be stable. It may lie far lower, so any formation energy below may be far too high, and any charge beyond those that were calculated is a guess. As the Fermi level rises through the gap, the defect's charge goes from +2 to +1, then 0. (+2/+1) lies 0.50 eV above the valence-band top and 1.04 eV below the conduction-band bottom. (+1/0) lies 0.58 eV above the valence-band top and 0.96 eV below the conduction-band bottom. But one of the defect's orbitals is on the border between those that move with their band edge and those that don't, which leaves its level (+2/+1) unsettled.", "At a charge of 0, it has 1 S at 2.02 Å, and one S atom has moved 0.9 Å away from it. At a charge of +1, with one unpaired electron and 52% of the atoms' spin on two S and two Ag, it has 1 S at 2.01 Å, and 3 Ag atoms have moved 0.7 to 0.9 Å away from it. At a charge of +2, it has 1 S at 1.99 Å, and 3 Ag atoms have moved 0.8 to 0.9 Å away from it.", "Formation energy, not settled: 1.27 eV with the Fermi level in mid-gap (0.20 eV at the valence-band top and 1.27 eV at the conduction-band bottom), under the conditions of growth that favour the defect most, with a chemical potential, counted from the element at 0 K, of 0.00 eV for S, in equilibrium with elemental S. Under the conditions that favour it least, it costs 0.53 eV more.", "At a charge of +1 the defect can capture an electron from the conduction-band bottom, which frees 0.96 eV. Its luminescence isn't settled, since its levels aren't, so these numbers are only for information. The atoms then rearrange, by 40.7 amu^½ Å in mass-weighted distance, and give 0.51 eV to phonons, so the emission peaks at 0.44 eV. Of that relaxation, 0.08 eV is the correction for the cell's size, mostly for the ions' polarisation beyond it. The motion and its forces are only those within the cell. An atom moves by 1.5 Å or more, so that distance is too long if a like site lies nearer. By the forces that set off that motion, the phonons' mean energy is 13 meV, and so the Huang–Rhys factor is 39. That makes the band 0.19 eV wide at half its height in the cold, and 0.39 eV at 300 K. The two states' parabolas cross 0.10 eV up, which is the classical barrier to capture without light. Any error in HSE06's gap passes into these energies.", "At a charge of −2 at least one starting structure didn't settle, or rearranged the whole cell, and is left out.", "These further numbers aren't settled. A state at a charge of −2 isn't counted, since the whole cell rearranged. If it is counted, then by r²SCAN's own states, at +2, +1, 0 and −2, the uncounted state at a charge of −2 misses being stable by 0.48 eV."], "on_the_method": {"known_error": "This sort of defect wasn't checked systematically, but donors' levels deeper than 0.1 eV were 0.4 eV from measured ones on average, and anion vacancies' 0.6 eV; formation energies were 0.5 eV off for Schottky and Frenkel pairs, nearly all in halides, and a like calculation of neutral oxygen vacancies was 0.8 eV off."}}, "run_times": {"this_property": ["Our DFT code, r²SCAN single point (60 atoms, 12 k-points): 22 s on 16 vCPUs (AMD EPYC).", "Our DFT code, HSE06 single point (60 atoms, 4 k-points): 5.1 min on 32 vCPUs (AMD EPYC).", "Our DFT code, r²SCAN single point with band energies (60 atoms, 16 k-points, bands at 4 k-points): 32 s on 16 vCPUs (AMD EPYC).", "Our DFT code, r²SCAN DFPT Γ-point phonons, permittivity and Born charges with their ground state (60 atoms, 24 k-points, 90-point k-mesh for the density and further k-points of its own for the field's response): 20 min on 32 vCPUs (AMD EPYC).", "pydefect, finite-size charge corrections, 15 runs: 2 to 5 s each on 4 vCPUs (AMD EPYC), summing to 38 s.", "Its runs, timed or not, include those on the perfect crystal, and any on an element, but not those behind its hull of competing phases."]}}